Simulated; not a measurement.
{"material": "Pm-3m MgPd(111) on Fddd TiGe₂(010)", "family": "joints between two conductors", "design": {"substrate": "TiGe2", "film": "MgPd", "fit": 1}, "method": "One abrupt interface between two stoichiometric slabs in vacuum, at 0 K, with the film strained to the substrate. Indices are on the axes of each space group's standard setting. Each crystal was relaxed beforehand in r²SCAN+rVV10 in VASP. The learned potential PET-MAD ranked its faces and endings, and with D3 chose the arrangement, and but for magnetic metals and some other magnets set the film's thinning and inner displacements and each slab's far face, which DFT holds as they are. r²SCAN+rVV10 in our DFT code (PAW, 480 eV, dipole correction) relaxed up to 6 Å on each side of the interface, and the same atoms of each slab alone, for up to three pairs of endings. The values are those of the pair with the highest work of separation less the cost of its two cuts, which is the potential's less what the bare slabs gain in DFT.", "check_against_measurements": {"summary": "The works were compared with published values for 30 pairs. The 6 pairs of solid elements, whose values rest on estimated surface energies, were 0.27 J/m² off (root mean square), but the 24 of a metal on a carbide, nitride or boride, mostly measured as liquid drops and then raised by 28% (the median by which the solid metals' calculated surface energies exceed their liquids' measured surface tensions), were 1.3 J/m² too high on average, and their differences hardly beat predicting none (1.15 against 1.26 J/m²). The work functions of 41 faces, nearly all of elements, were 0.31 eV off, and 0.11 eV too low on average. Works between other compounds, and the distance, are unchecked. About a fifth of the library was added after this comparison: most of its magnets, ordered alloys and semimetals, every crystal of over 24 atoms, and those with Pr, Nd or a noble gas.", "properties": {"work of separation": {"bar": "missed, with an error in a change of 1.18 J/m², against a bar of 0.45 and 1.44 for predicting no change", "least_change_taken_as_resolved": "1.45 J/m²"}, "contact potential": {"bar": "missed, with an error in a change of 0.41 eV, against a bar of 0.30 and 0.82 for predicting no change", "least_change_taken_as_resolved": "0.45 eV"}}}, "warnings": ["Nothing tests how far the two crystals would react in time, or whether this interface could be grown. Other faces, endings or oxygen contents can give very different values."], "substrate": {"formula": "TiGe2", "space_group": "Fddd", "lattice_lengths_A": [5.016, 8.589, 8.74], "face": "(010)", "cells_in_the_ending": 1, "outer_planes_before_relaxing": "Ge, Ti at 0.7 Å, Ge at 1.4 Å, Ge at 2.1 Å", "on_the_relaxed_bare_face": "each element's outermost atom lies at a depth of 0.0 Å for Ge and 0.7 Å for Ti", "bare_work_function_eV": 4.67}, "film": {"formula": "MgPd", "space_group": "Pm-3m", "lattice_lengths_A": [3.142, 3.142, 3.142], "face": "(111)", "cells_in_the_ending": 1, "outer_planes_before_relaxing": "Pd, Mg at 0.9 Å, Pd at 1.8 Å, Mg at 2.7 Å", "on_the_relaxed_bare_face": "each element's outermost atom lies at a depth of 0.0 Å for Pd and 0.6 Å for Mg", "note": "The lattice lengths are the unstrained crystal's, and the bare levels the strained film's.", "bare_work_function_eV": 4.47}, "fit": "4 cells of MgPd(111) on 3 of TiGe₂(010), with [1-10] along [30-1], in 65.8 Å² and 110 atoms; the film is strained by −1.7% and −2.2% in the plane and +1.5% along its normal", "values": {"work_of_separation_J_per_m2": 2.32, "shortest_distance_across_A": 2.29, "contact_potential_eV": -0.2}, "standard_errors": {}, "definitions": {"work_of_separation_J_per_m2": "The energy to part the interface into two relaxed slabs, with the film still strained.", "shortest_distance_across_A": "The shortest distance between an atom of the substrate and one of the film.", "contact_potential_eV": "The film's work function less the substrate's, on the bare faces that join."}, "search": ["the learned potential PET-MAD, with D3's dispersion, relaxed 32 placings of 2 pairs of endings, and has a work of separation of 2.56 J/m² for this one", "TiGe₂ ends, before relaxing and in one cell of its face, in Ge, Ti at 0.7 Å, Ge at 1.4 Å, Ge at 2.1 Å", "MgPd ends, before relaxing and in one cell of its face, in Pd, Mg at 0.9 Å, Pd at 1.8 Å, Mg at 2.7 Å"], "other_endings": ["in the same DFT with MgPd ending in Mg, Pd at 0.9 Å, Mg at 1.8 Å, Pd at 2.7 Å, which ranks 0.54 J/m² behind: contact potential −1.17 eV and work of separation 1.78 J/m², with a bare work function of 3.50 eV for MgPd and Pd–Ge nearest across (its joined cell's furthest atom, of Ge, moved 2.37 Å; less sure, for a rearranged joined cell)"], "bonding": "shortest distance across 2.29 Å (Pd–Ge, the film's atom first); contacts within 1.17 times their covalent radii and 0.7 Å of both atoms' shortest: Pd–Ge 15.2 per nm² at 2.29–2.99 Å, Pd–Ti 6.1 per nm² at 2.55–3.05 Å, Mg–Ge 6.1 per nm² at 2.57–3.00 Å, Mg–Ti 1.5 per nm² at 3.10 Å", "structure": {"cell_A": [[7.523, 4.37, 0.0], [-7.523, 4.37, 0.0], [0.0, 0.0, 38.4]], "symbols": "Ge Ti Ge Ge Ti Ge Ge Ti Ge Ge Ti Ge Ge Ti Ge Ge Ti Ge Ge Ti Ge Ge Ti Ge Ge Ti Ge Ge Ti Ge Ge Ti Ge Ge Ti Ge Ge Ti Ge Ge Ti Ge Ge Ti Ge Ge Ti Ge Ge Ti Ge Ge Ti Ge Mg Pd Mg Pd Mg Pd Mg Pd Mg Pd Mg Pd Mg Pd Mg Pd Mg Pd Mg Pd Mg Pd Mg Pd Mg Pd Mg Pd Mg Pd Mg Pd Mg Pd Mg Pd Mg Pd Mg Pd Mg Pd Mg Pd Mg Pd Mg Pd Mg Pd Mg Pd Mg Pd Mg Pd", "substrate_atoms": 54, "positions_from_the_learned_potential_A": [[1.27, 6.56, 6.62], [-2.5, 4.37, 7.34], [-1.24, 6.55, 7.83], [0.0, 4.36, 8.45], [1.25, 6.55, 9.39], [-2.51, 4.37, 10.07], [-1.26, 6.56, 10.71], [-0.0, 4.37, 11.43], [1.25, 6.55, 12.16], [-2.51, 4.37, 12.89], [-1.25, 6.56, 13.64], [-0.01, 4.36, 14.3], [1.25, 6.52, 15.02], [-2.51, 4.37, 15.76], [-3.8, 2.21, 16.52], [-0.01, 4.42, 17.19], [1.31, 6.51, 17.84], [-2.61, 4.32, 18.48], [-3.75, 6.56, 6.62], [-7.52, 4.37, 7.34], [1.26, 2.18, 7.83], [-5.01, 4.36, 8.45], [-3.76, 6.55, 9.39], [-7.52, 4.37, 10.07], [1.25, 2.19, 10.71], [-5.02, 4.37, 11.43], [-3.76, 6.55, 12.16], [0.0, 0.0, 12.89], [1.25, 2.19, 13.61], [-5.0, 4.36, 14.33], [3.76, 2.2, 14.96], [-7.49, 4.38, 15.57], [-1.3, 6.63, 16.55], [-5.08, 4.37, 17.15], [3.72, 2.17, 17.65], [7.35, 4.32, 18.09], [-1.24, 2.19, 6.62], [2.51, 4.37, 7.34], [-3.75, 2.18, 7.83], [5.02, 4.36, 8.45], [-1.25, 2.18, 9.39], [2.51, 4.37, 10.07], [3.76, 6.56, 10.71], [5.02, 4.37, 11.43], [-1.25, 2.18, 12.16], [2.51, 4.37, 12.89], [3.76, 6.55, 13.59], [5.01, 4.39, 14.31], [-1.29, 2.18, 15.06], [2.5, 4.36, 15.8], [1.21, 2.2, 16.51], [4.74, 4.5, 17.53], [-1.29, 2.23, 17.83], [2.46, 4.12, 18.96], [1.45, 6.0, 31.78], [0.2, 3.82, 30.71], [-1.05, 6.0, 29.94], [1.45, 6.0, 28.99], [0.2, 3.81, 28.05], [-1.05, 6.0, 27.16], [1.46, 5.99, 26.26], [0.21, 3.81, 25.34], [-1.04, 6.0, 24.42], [1.49, 5.97, 23.54], [0.22, 3.82, 22.55], [-1.06, 6.05, 21.73], [1.54, 5.94, 20.87], [-0.01, 4.08, 19.72], [-2.31, 3.82, 31.78], [3.96, 6.0, 30.71], [-4.82, 3.81, 29.94], [-2.31, 3.81, 28.99], [3.96, 6.0, 28.05], [-4.81, 3.81, 27.16], [-2.3, 3.81, 26.26], [3.97, 5.99, 25.34], [-4.81, 3.81, 24.42], [-2.29, 3.8, 23.58], [3.98, 5.99, 22.51], [-4.84, 3.87, 21.73], [-2.3, 3.76, 20.98], [3.88, 6.31, 19.54], [5.21, 3.82, 31.78], [-3.57, 6.0, 30.71], [2.71, 3.81, 29.94], [5.22, 3.81, 28.99], [-3.56, 6.0, 28.05], [2.71, 3.81, 27.16], [5.22, 3.81, 26.26], [-3.55, 5.99, 25.34], [2.72, 3.81, 24.41], [5.21, 3.84, 23.45], [-3.54, 6.0, 22.7], [2.75, 3.72, 21.6], [5.23, 3.97, 20.42], [-3.52, 5.99, 20.12], [1.45, 1.63, 31.78], [0.2, 8.18, 30.71], [-1.05, 1.63, 29.94], [1.45, 1.63, 28.99], [0.2, 8.18, 28.05], [-1.05, 1.63, 27.16], [1.46, 1.62, 26.26], [0.21, 8.18, 25.34], [-1.04, 1.62, 24.41], [1.46, 1.65, 23.47], [0.21, 8.19, 22.74], [-0.98, 1.61, 21.65], [1.34, 1.72, 20.27], [0.33, 8.03, 20.23]], "relaxed_positions_A": [[1.27, 6.56, 6.62], [-2.5, 4.37, 7.34], [-1.24, 6.55, 7.83], [0.0, 4.36, 8.45], [1.25, 6.55, 9.39], [-2.51, 4.37, 10.07], [-1.26, 6.56, 10.71], [-0.0, 4.37, 11.43], [1.25, 6.55, 12.16], [-2.51, 4.37, 12.89], [-1.26, 6.57, 13.67], [-0.01, 4.37, 14.31], [1.26, 6.53, 15.06], [-2.52, 4.38, 15.8], [-3.78, 2.18, 16.57], [-0.01, 4.42, 17.24], [1.31, 6.53, 17.88], [-2.6, 4.31, 18.55], [-3.75, 6.56, 6.62], [-7.52, 4.37, 7.34], [1.26, 2.18, 7.83], [-5.01, 4.36, 8.45], [-3.76, 6.55, 9.39], [-7.52, 4.37, 10.07], [1.25, 2.19, 10.71], [-5.02, 4.37, 11.43], [-3.76, 6.55, 12.16], [0.0, 0.0, 12.89], [1.25, 2.18, 13.65], [-5.01, 4.36, 14.35], [3.76, 2.21, 14.99], [-7.51, 4.38, 15.63], [-1.26, 6.61, 16.55], [-5.06, 4.36, 17.13], [3.74, 2.17, 17.7], [7.47, 4.42, 18.19], [-1.24, 2.19, 6.62], [2.51, 4.37, 7.34], [-3.75, 2.18, 7.83], [5.02, 4.36, 8.45], [-1.25, 2.18, 9.39], [2.51, 4.37, 10.07], [3.76, 6.56, 10.71], [5.02, 4.37, 11.43], [-1.25, 2.18, 12.16], [2.51, 4.37, 12.89], [3.75, 6.55, 13.63], [5.01, 4.39, 14.33], [-1.28, 2.2, 15.06], [2.51, 4.37, 15.84], [1.22, 2.2, 16.55], [4.85, 4.44, 17.5], [-1.29, 2.24, 17.81], [2.48, 4.14, 18.97], [1.45, 5.98, 31.87], [0.2, 3.79, 30.8], [-1.06, 5.98, 30.04], [1.45, 5.98, 29.08], [0.2, 3.79, 28.14], [-1.05, 5.97, 27.25], [1.46, 5.97, 26.35], [0.21, 3.79, 25.43], [-1.04, 5.98, 24.49], [1.49, 5.96, 23.59], [0.24, 3.8, 22.59], [-1.04, 6.03, 21.78], [1.58, 5.91, 20.91], [-0.01, 4.12, 19.74], [-2.31, 3.8, 31.87], [3.96, 5.98, 30.8], [-4.82, 3.79, 30.04], [-2.31, 3.79, 29.08], [3.96, 5.98, 28.14], [-4.81, 3.79, 27.25], [-2.3, 3.79, 26.35], [3.97, 5.97, 25.43], [-4.8, 3.79, 24.49], [-2.28, 3.78, 23.64], [3.99, 5.97, 22.57], [-4.83, 3.86, 21.8], [-2.28, 3.72, 21.03], [3.86, 6.34, 19.55], [5.21, 3.8, 31.87], [-3.57, 5.98, 30.8], [2.71, 3.79, 30.04], [5.22, 3.79, 29.08], [-3.56, 5.98, 28.14], [2.71, 3.79, 27.25], [5.22, 3.79, 26.35], [-3.55, 5.97, 25.43], [2.72, 3.79, 24.47], [5.22, 3.82, 23.51], [-3.53, 5.98, 22.76], [2.79, 3.69, 21.64], [5.25, 3.96, 20.42], [-3.52, 5.97, 20.17], [1.45, 1.61, 31.87], [0.2, 8.16, 30.8], [-1.06, 1.61, 30.04], [1.45, 1.61, 29.08], [0.2, 8.16, 28.14], [-1.05, 1.61, 27.25], [1.46, 1.6, 26.35], [0.21, 8.16, 25.43], [-1.03, 1.6, 24.49], [1.47, 1.63, 23.51], [0.21, 8.17, 22.82], [-0.97, 1.57, 21.77], [1.33, 1.73, 20.35], [0.35, 8.0, 20.31]], "largest_force_eV_per_A": 0.032}, "run_times": ["structure search with the learned potential PET-MAD and D3 (110 atoms): 233 s on 16 vCPUs (AMD EPYC).", "r²SCAN+rVV10 relaxation of a slab in our DFT code, 5 runs (54 to 110 atoms): 51 to 304 s each on 16 vCPUs (AMD EPYC, Intel Xeon).", "r²SCAN+rVV10 single point of a slab in our DFT code, 5 runs (54 to 110 atoms): 46 to 223 s each on 16 vCPUs (AMD EPYC, Intel Xeon)."]}